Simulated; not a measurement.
{"formula": "(NH4)2FeF5·H2O", "space_group": "Pbcn", "property": "relaxed structure and formation energy", "method": {"name": "r²SCAN+U+rVV10 (U = 2.5 eV on Fe)", "program": "dft", "known_error": "On molecular and organic crystals with hydrogen in our tests, none with a Hubbard U, it put 14 formation energies 0.1 eV per atom below their measured enthalpies, and made volumes 5% too small, on average. Its competing phases and elements may have used any of our builds. Put on one zero, their energies agreed within 0.13 meV per atom in nine of ten, but about one magnetic run in fifty ended in another state."}, "notes": ["The hull is built from a list of measured and predicted phases of these elements, in the same method. Most of those were relaxed by a learned potential and then loosely by DFT, which in a few left the potential's cell as it was.", "The energies of the metals with a U, and of O₂, F₂ and Cl₂, each have a shift that is fitted to measured formation enthalpies.", "In our tests on fluorides of Cr and Co, the method favoured the metal's higher valence by about 0.2 eV per metal atom, which bears on the energy above the hull.", "The formation energy leaves out zero-point energy, which matters with so much hydrogen, and in our tests those of compounds rich in N–H bonds lay 0.06 to 0.19 eV per atom below their measured enthalpies.", "A label such as H1 counts that element's sites, in the structure's order.", "Our list of phases has no other structure of this formula, so none was compared.", "In our tests on oxides, the gap in r²SCAN with a U missed measured ones by 0.5 eV on average, and was about as often too wide as too narrow.", "r²SCAN+U+rVV10 can choose the wrong magnetic order, or give one to a crystal that really has none."], "structure": {"cell": {"a": 10.607, "b": 8.04, "c": 7.713}, "sites": [["N", "8d", 0.1997, 0.0405, 0.0549], ["H", "8d", -0.025, 0.3788, 0.1484], ["H", "8d", 0.1156, 0.0006, 0.6067], ["H", "8d", 0.185, 0.1371, 0.9691], ["H", "8d", 0.2446, 0.0543, 0.4904], ["H", "8d", 0.2442, 0.415, 0.6531], ["Fe", "4c", 0, 0.6987, 0.25], ["O", "4c", 0, 0.4472, 0.25], ["F", "4c", 0, 0.9389, 0.25], ["F", "8d", 0.066, 0.2912, 0.5188], ["F", "8d", 0.1728, 0.3101, 0.8387]], "relaxed_in": "r²SCAN+U+rVV10 (U = 2.5 eV on Fe)", "before_relaxation": {"source": "a measured one from the Crystallography Open Database", "space_group": "Pbcn", "cell": {"a": 10.491, "b": 8.09, "c": 7.997}, "sites": [["N", "8d", 0.1987, 0.0306, 0.0347], ["H", "8d", 0.011, 0.407, 0.1394], ["H", "8d", 0.1317, 0.0308, 0.5957], ["H", "8d", 0.1804, 0.1239, 0.9581], ["H", "8d", 0.2391, 0.0646, 0.4766], ["H", "8d", 0.249, 0.4425, 0.636], ["Fe", "4c", 0, 0.7005, 0.25], ["O", "4c", 0, 0.4496, 0.25], ["F", "4c", 0, 0.936, 0.25], ["F", "8d", 0.0509, 0.2988, 0.5216], ["F", "8d", 0.1761, 0.303, 0.8151]]}}, "values": {"formation_energy_eV_per_atom": -1.355, "energy_above_hull_meV_per_atom": 0, "band_gap_eV": 3.83, "gap_is_direct": true, "least_direct_gap_eV": 3.83, "density_g_per_cm3": 2.07, "volume_Å3_per_atom": 8.66, "magnetic_order": "antiferromagnetic", "kind_of_order_is_decided_in_this_method": true, "net_moment_μB_per_formula_unit": 0.0, "dimensions_of_bonding": 0, "is_polar": false, "nearest_neighbours_Å": {"H–O": 0.99, "N–H": 1.03, "H–F": 1.53, "Fe–F": 1.92}, "neighbours": {"N": "4 H at 1.03 Å", "H1": "1 O at 0.99 Å, facing 1 F at 1.53 Å (O–H···F 174°)", "H2 and H3": "1 N at 1.03 Å, facing 1 F at 1.72 Å (N–H···F 163 to 174°)", "H4 and H5": "1 N at 1.03 Å, facing 1 F at 1.82 to 1.83 Å (N–H···F 168°)", "Fe": "5 F (2 at 1.92, 1 at 1.93 and 2 at 1.96 Å) and 1 O at 2.02 Å [FeF₅O octahedron]", "O": "2 H at 0.99 Å (113° apart) and 1 Fe at 2.02 Å", "F1": "2 H at 1.72 Å (bonded to other atoms) and 1 Fe at 1.93 Å", "F2": "1 H at 1.53 Å (bonded to another atom) and 1 Fe at 1.92 Å", "F3": "1 H at 1.72 Å (bonded to another atom) and 1 Fe at 1.96 Å"}, "lowest_mixture_of_other_formulas": [{"formula": "(NH4)3FeF6", "space_group": "P2_12_12_1", "share_of_atoms": 0.579, "formation_energy_eV_per_atom": -1.282}, {"formula": "NH4FeF4", "space_group": "P4_2/mbc", "share_of_atoms": 0.263, "formation_energy_eV_per_atom": -1.657, "structure_is_by_analogy": true}, {"formula": "H2O", "space_group": "R-3", "share_of_atoms": 0.158, "formation_energy_eV_per_atom": -1.085, "structure_is_from": "the Materials Project"}], "energy_above_that_mixture_meV_per_atom": -5}, "measured": ["Measured at an unlisted temperature: a = 10.491 Å, b = 8.090 Å and c = 7.997 Å (Fourquet et al., Journal of Solid State Chemistry, 1988; COD 1000235). The relaxed volume is 3.1% smaller. In the measured cell, the relaxed fractional coordinates put every atom but H within 0.20 Å of its measured place, and every H within 0.45 Å. A measured place of H is often rough, above all where it was found with X-rays, which hardly see H and put it too near the atom that it is bonded to.", "Measured: volume 8.93 Å³/atom (diffraction)."], "notes_on_the_results": {"notes": ["DFT reaches this structure both by itself and after a learned potential has taken the relaxation's first steps. No distortion of lower symmetry was looked for, except any that an order of spins or orbitals brings, so the crystal may be unstable against one.", "The strongest bonds, judged by their lengths, form separate FeOH₂F₅ and NH₄ groups, and the shortest contact between those is H–F at 1.53 Å. That joins two of one kind of part, and not parts of different kinds. Between atoms other than H it is O–F at 2.52 Å.", "The formation energy is relative to N₂ molecules, H₂ molecules, Fe's fitted energy, O₂'s fitted energy and F₂'s fitted energy.", "The relaxed crystal is itself among the listed phases, one from the Materials Project, and the Materials Project or the COD lists a sample in its space group.", "Occupations of the d shells' natural orbitals, out of 1 for each spin, with U = 2.5 eV on Fe: Fe, majority 1.00, 0.99 × 4 and minority 0.22, 0.20, 0.08 × 2, 0.07.", "The band gap is direct, at a point near k = (0, 0.3, 0.5). The conduction bands are as low at Γ, to within 0.01 eV. Here k is in the reciprocal axes of the conventional cell."]}, "run_times": {"relaxation_and_ground_state": ["The learned potential PET-OMat, first guess at the structure, which DFT may not use (76 atoms): 16 s on 4 vCPUs (Intel Xeon).", "r²SCAN+U+rVV10 single point, 15 runs (spin-polarised): from 14 s to 57 s (both of those: 152 atoms, 8 k-points, light settings) on 16 vCPUs, summing to 6.9 min.", "r²SCAN+U+rVV10 relaxation, 4 runs (76 atoms, spin-polarised): from 33 s to 91 s (both of those: 72 k-points, 2 steps) on 16 vCPUs (Intel Xeon), summing to 4.6 min.", "r²SCAN+U+rVV10 single point (76 atoms, 3×3×3 k-mesh, light settings): 58 s on 16 vCPUs (Intel Xeon).", "r²SCAN+U+rVV10 single point with band energies, 2 runs (76 atoms, 72 k-points, spin-polarised): 42 s (bands at 12 k-points) and 3.1 min (bands at 43 k-points) on 16 vCPUs.", "Together these used 4.4 vCPU-hours."]}}